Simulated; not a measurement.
{"formula": "Mn13Fe3O32", "space_group": "C2/m", "property": "electric field gradients and quadrupole couplings", "method": {"name": "r²SCAN+U (U = 1.7 eV on Mn and 2.5 eV on Fe)", "program": "dft", "known_error": "In our tests on 74 crystals, none a known magnet or with a U, 83 quadrupole couplings lay typically 10% from the measured ones, but small ones can be far off, and in four salts with nearly degenerate d orbitals Fe's Mössbauer splittings were mostly 1.6 to 3 times too large."}, "notes": ["The gradients are for atoms at rest. Vzz is the tensor's principal value of largest size. A coupling is the size of eQVzz/h, for the isotope's tabulated quadrupole moment Q (Stone, IAEA, INDC(NDS)-0833, 2021). A site's number counts its element's sites in the structure's order.", "The gradients are those of the magnetic state, whose order, uneven filling of the orbitals or slight distortion can give a site a gradient or an asymmetry that the structure's symmetry forbids. Where it makes a site's atoms differ, the largest is given. An NQR line leaves out the hyperfine field of that order, which would split it.", "The remaining notes are on the crystal's structure and ground state.", "In our tests on oxides, the gap in r²SCAN with a U missed measured ones by 0.5 eV on average, and was about as often too wide as too narrow.", "r²SCAN+U can choose the wrong magnetic order, or give one to a crystal that really has none."], "caution": "The crystal's structure or ground state is in some doubt; see the notes after the results.", "values": {"sites": {"Mn1": {"Vzz_1e21_V_per_m2": -2.65, "asymmetry": 0.07, "Vzz_axis": "at 48° to its shortest bond (to O)", "isotope": "55Mn", "quadrupole_coupling_size_MHz": 21.2, "highest_NQR_line_MHz": 6.35}, "Mn2": {"Vzz_1e21_V_per_m2": -2.65, "asymmetry": 0.11, "Vzz_axis": "at 46° to its shortest bond (to O)", "isotope": "55Mn", "quadrupole_coupling_size_MHz": 21.1, "highest_NQR_line_MHz": 6.33}, "Mn3": {"Vzz_1e21_V_per_m2": -2.65, "asymmetry": 0.02, "Vzz_axis": "at 49° to its shortest bond (to O)", "isotope": "55Mn", "quadrupole_coupling_size_MHz": 21.1, "highest_NQR_line_MHz": 6.34}, "Mn4": {"Vzz_1e21_V_per_m2": -2.71, "asymmetry": 0.17, "Vzz_axis": "at 45° to its shortest bond (to O)", "isotope": "55Mn", "quadrupole_coupling_size_MHz": 21.6, "highest_NQR_line_MHz": 6.45}, "Mn5": {"Vzz_1e21_V_per_m2": -2.77, "asymmetry": 0.29, "Vzz_axis": "at 44° to its shortest bond (to O)", "isotope": "55Mn", "quadrupole_coupling_size_MHz": 22.1, "highest_NQR_line_MHz": 6.53}, "Fe1": {"Vzz_1e21_V_per_m2": 16.3, "asymmetry": 0.03}, "Fe2": {"Vzz_1e21_V_per_m2": 16.4, "asymmetry": 0.01}, "O1": {"Vzz_1e21_V_per_m2": -3.72, "asymmetry": 0.05, "isotope": "17O", "quadrupole_coupling_size_MHz": 2.3, "highest_NQR_line_MHz": 0.691}, "O2": {"Vzz_1e21_V_per_m2": -3.81, "asymmetry": 0.03, "isotope": "17O", "quadrupole_coupling_size_MHz": 2.36, "highest_NQR_line_MHz": 0.708}, "O3": {"Vzz_1e21_V_per_m2": -3.85, "asymmetry": 0.0, "isotope": "17O", "quadrupole_coupling_size_MHz": 2.39, "highest_NQR_line_MHz": 0.716}, "O4": {"Vzz_1e21_V_per_m2": -3.42, "asymmetry": 0.64, "isotope": "17O", "quadrupole_coupling_size_MHz": 2.12, "highest_NQR_line_MHz": 0.595}, "O5": {"Vzz_1e21_V_per_m2": -3.77, "asymmetry": 0.02, "isotope": "17O", "quadrupole_coupling_size_MHz": 2.33, "highest_NQR_line_MHz": 0.699}, "O6": {"Vzz_1e21_V_per_m2": -3.94, "asymmetry": 0.47, "isotope": "17O", "quadrupole_coupling_size_MHz": 2.44, "highest_NQR_line_MHz": 0.703}, "O7": {"Vzz_1e21_V_per_m2": -3.97, "asymmetry": 0.48, "isotope": "17O", "quadrupole_coupling_size_MHz": 2.46, "highest_NQR_line_MHz": 0.708}, "O8": {"Vzz_1e21_V_per_m2": -3.95, "asymmetry": 0.48, "isotope": "17O", "quadrupole_coupling_size_MHz": 2.45, "highest_NQR_line_MHz": 0.705}, "O9": {"Vzz_1e21_V_per_m2": -3.44, "asymmetry": 0.62, "isotope": "17O", "quadrupole_coupling_size_MHz": 2.13, "highest_NQR_line_MHz": 0.6}, "O10": {"Vzz_1e21_V_per_m2": -3.81, "asymmetry": 0.05, "isotope": "17O", "quadrupole_coupling_size_MHz": 2.36, "highest_NQR_line_MHz": 0.708}}}, "structure": {"cell": {"a": 11.37, "b": 11.41, "c": 9.89, "beta": 125.5}, "sites": [["Mn", "2a", 0, 0, 0], ["Mn", "4f", 0.25, 0.25, 0.5], ["Mn", "4i", 0.2509, 0, 0.0008], ["Mn", "8j", 0.2513, 0.1252, 0.2506], ["Mn", "8j", 0.2501, 0.1249, 0.7502], ["Fe", "2b", 0, 0.5, 0], ["Fe", "4h", 0, 0.2495, 0.5], ["O", "4i", 0.1329, 0, 0.236], ["O", "4i", 0.1462, 0, 0.7646], ["O", "4i", 0.3553, 0, 0.2368], ["O", "4i", 0.3671, 0, 0.7638], ["O", "8j", 0.1327, 0.1107, 0.0146], ["O", "8j", 0.1306, 0.3902, 0.0135], ["O", "8j", 0.1311, 0.14, 0.5138], ["O", "8j", 0.1305, 0.3595, 0.5132], ["O", "8j", 0.1325, 0.2497, 0.736], ["O", "8j", 0.1463, 0.2498, 0.2641]], "relaxed_in": "r²SCAN+U (U = 1.7 eV on Mn and 2.5 eV on Fe)", "starting_structure": "a calculated one from the Materials Project"}, "ground_state": {"method": "r²SCAN+U", "program": "dft", "energy_above_hull_meV_per_atom": 120, "magnetic_order": "ferromagnetic"}, "notes_on_the_results": {"notes": ["By Löwdin's projections, Mn1's d orbitals hold 4.97 electrons, and dxy + dx²−y² − (dxz + dyz)/2 − dz² is −0.01, with z along the axis of Vzz; Mn4's d orbitals hold 4.97 electrons, and dxy + dx²−y² − (dxz + dyz)/2 − dz² is −0.01, with z along the axis of Vzz; Mn5's d orbitals hold 4.97 electrons, and dxy + dx²−y² − (dxz + dyz)/2 − dz² is −0.01, with z along the axis of Vzz. These counts move charge from anions to cations, so they compare only between sites with like neighbours, and to about 0.03 electron. A positive imbalance makes Vzz more positive, but uneven p orbitals, which aren't counted, often outweigh it.", "The remaining notes are on the crystal's structure and ground state.", "The electrons with a U may settle in several states, and this is the lowest that a search found in this cell."]}, "run_times": {"this_property": ["r²SCAN+U single point with electric field gradients (48 atoms, 75 k-points, spin-polarised): 2.2 min on 16 vCPUs (Intel Xeon).", "r²SCAN+U single point (48 atoms, 75 k-points, spin-polarised): 3.4 min on 16 vCPUs (Intel Xeon).", "Together these used 89 vCPU-minutes."]}}